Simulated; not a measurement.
{"formula": "Cs2KUSe4", "space_group": "P2/m", "property": "orbital make-up of the electronic states", "method": {"name": "r²SCAN+rVV10, with Löwdin's projections of the states", "program": "our DFT code", "known_error": "In our tests on 61 crystals, our DFT code and VASP agreed within 0.05 eV on a centre and 1 point on a share nine times in ten, but another choice of orbitals often changes a share by 10 to 60% of itself, and typically moves a centre by 0.1 eV, or by 0.3 for an early metal's d and 0.7 for a metal's p."}, "notes": ["Our DFT code projects the states on free atoms' orbitals, made orthogonal by Löwdin's method, and our own script averages over energy, so counts and shares are approximate.", "A shell's centre is the mean energy of the middle 80% of its filled states, over all its element's atoms, and its marks are the means around their 10% and 90% points. Its count includes its share of the bonds, so a formally empty shell has one too.", "Energies are from the valence-band top, and states are counted down to −12 eV, or −17 for Cs 5p, K 3p, U 6d and Se 4p. A shell may have gaps between its marks, so its centre is a mean and needn't be a level. Weight in a distant band can pull a mark far out, and the centre too.", "In reality the 5f states of U are much changed by spin–orbit coupling and by correlation, which are left out, so their figures are only a rough guide.", "The shares of the highest filled and the lowest empty state are means over any states that are degenerate with them. Those within 0.3 eV can differ, since a flatter band nearby can outweigh that state.", "The rest of the states lies in shells that aren't named, such as most elements' outer s, or in no orbital, as between the atoms. Most metals' empty p shells aren't projected on, so their neighbours' counts and shares take in part of that weight.", "The empty d shell of Cs isn't projected on, so the other atoms' shares take in part of that weight.", "The d shell of U is wide enough to take in part of the neighbours' states, so its weight in the filled states can be too high.", "These states are calculated without spin–orbit coupling, which would split Cs 5p and Se 4p.", "The remaining notes are on the crystal's structure and ground state.", "A partly filled 5f shell has several states in r²SCAN, and a calculation can end in one that is up to 0.1 eV per atom above the lowest, with another gap and another ranking of the magnetic orders.", "The ground state's moments on uranium are the spins alone, without the orbital moments that spin–orbit coupling brings. The real moments on uranium, and their order, may be quite different, or they may vanish.", "r²SCAN puts the filled 5f levels of uranium too high and the empty ones too low, so the real gap may be much wider than r²SCAN's.", "With spin–orbit coupling a gap in r²SCAN+rVV10 is usually too narrow, so it needn't be nearer the real one than the gap without.", "r²SCAN+rVV10 can choose the wrong magnetic order, or give one to a crystal that really has none."], "values": {"filled_shells": {"Cs 5p": {"electrons_per_atom": 6.0, "centre_eV": -8.49, "lower_mark_eV": -9.2, "upper_mark_eV": -7.7}, "K 3p": {"electrons_per_atom": 6.0, "centre_eV": -12.82, "lower_mark_eV": -12.9, "upper_mark_eV": -12.3}, "U 6d": {"electrons_per_atom": 2.6, "centre_eV": null, "lower_mark_eV": null, "upper_mark_eV": -1.3}, "U 5f": {"electrons_per_atom": 2.8, "centre_eV": -0.72, "lower_mark_eV": -1.5, "upper_mark_eV": -0.2}, "Se 4p": {"electrons_per_atom": 4.7, "centre_eV": -1.43, "lower_mark_eV": -2.6, "upper_mark_eV": -0.4}}, "shares_within_0.3_eV_of_the_valence_band_top_percent": {"U 5f": 52, "Se 4p": 46, "the rest": 2}, "shares_within_0.3_eV_of_the_conduction_band_bottom_percent": {"U 5f": 82, "Se 4p": 13, "U 6d": 2, "the rest": 3}, "shares_of_the_highest_filled_state_percent": {"Se 4p": 97, "the rest": 3}, "shares_of_the_lowest_empty_state_percent": {"U 5f": 83, "Se 4p": 8, "U 6d": 5, "the rest": 4}}, "structure": {"cell": {"a": 7.902, "b": 4.367, "c": 8.554, "beta": 106.92}, "sites": [["Cs", "1a", 0, 0, 0], ["Cs", "1e", 0.5, 0.5, 0], ["K", "1f", 0, 0.5, 0.5], ["U", "1g", 0.5, 0, 0.5], ["Se", "2m", 0.2852, 0, 0.6895], ["Se", "2n", 0.3046, 0.5, 0.3164]], "relaxed_in": "r²SCAN+rVV10", "starting_structure": "a calculated one from the Alexandria database"}, "ground_state": {"method": "r²SCAN+rVV10", "program": "our DFT code", "energy_above_hull_meV_per_atom": 20, "magnetic_order": "antiferromagnetic"}, "notes_on_the_results": {"notes": ["Part of U 6d lies far down, among the s bands, which pull its lower mark down to −11.7 eV, and can pull its centre too, which comes out at −3.47 eV, so neither is given as a value.", "The highest energy at which Cs 5p holds most of the states is −7.64 eV, and the next band begins 4.45 eV above that. The highest energy at which K 3p holds most of the states is −12.69 eV, and the next band begins 0.30 eV above that."]}, "run_times": {"this_property": ["Our DFT code, r²SCAN+rVV10 single point with density of states (16 atoms, 4×4×4 k-mesh, 392-point k-mesh for the density of states, spin-polarised): 2.1 min on 16 vCPUs (Intel Xeon)."]}}